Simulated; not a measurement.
{"formula": "HfO2", "space_group": "Pca2_1", "property": "point defect", "of": {"defect": "Co on Hf's site"}, "method": {"name": "HSE06 supercell at one k-point, with the atoms relaxed from where r²SCAN left them after a search in PBEsol, and corrected for its size, with r²SCAN's changes of energy in a larger supercell of 192 atoms", "program": "VASP 6.6.1, with our DFT code for the band gap and the permittivities, and pydefect 0.10.1 for the correction", "known_error": "Twelve levels of V to Ni in five semiconductors, none an oxide or halide, lay 0.2 eV too near the valence band on average and up to 0.75; those tests had no larger supercell and no relaxation in the hybrid. This method failed a later check on 3d metals on a host atom's site, though it would have passed without the cases in Ge. It missed 10 of 29 measured levels, and we allowed at most a fifth. With each missed one put at a band edge, it was off by 22% of the gap on average, and a guess of mid-gap by 22%. That leaves out 16 more, which it hadn't settled or hadn't been run for. Of the 14 in hosts other than Ge it missed 1, and was off by 9%, against that guess's 22%."}, "notes": ["Charges from +3 to −3 were calculated, in a supercell of 96 atoms whose images lie 10.5 Å apart. There, at one mean-value k-point, away from Γ, VASP relaxed 84 defect structures with PBEsol, and then, with r²SCAN, the best at each charge that the defect held. A relaxation stops, often at its first step in the second functional, once it is predicted to gain under 4 meV more in the first or 8 meV in the second, and that gain is counted. One that runs out of steps may have up to 50 meV left. The size correction (after Kumagai and Oba) uses a static permittivity of 19 to 24 by axis.", "The remaining notes are on the crystal's structure and ground state.", "The gap in r²SCAN is typically 20 to 30% too narrow, by our tests."], "caution": "Some of these results are doubtful; see the notes after them.", "values": {"stable_charges": null, "transition_levels": null}, "structure": {"cell": {"a": 5.247, "b": 5.031, "c": 5.06}, "sites": [["Hf", "4a", 0.0325, 0.233, 0], ["O", "4a", 0.133, 0.43, 0.3602], ["O", "4a", 0.2321, 0.9611, 0.7499]], "relaxed_in": "r²SCAN", "starting_structure": "a calculated one from the Materials Project"}, "ground_state": {"method": "r²SCAN", "program": "our DFT code", "energy_above_hull_meV_per_atom": 20, "magnetic_order": "none"}, "notes_on_the_results": {"notes": ["VASP then relaxed the perfect cell and eight of the defect's structures in HSE06, on the same lattice. The perfect cell's atoms moved by up to 0.01 Å, which gained 0.02 eV, and the defect's structures were given the same moves beforehand. The valence-band top is the perfect cell's highest level, moved by r²SCAN's step from its k-point to the true top, and the gap of 6.1 eV is HSE06's by our DFT code. These values leave out spin–orbit coupling, which narrows the ground state's gap by 0.05 eV.", "With r²SCAN, VASP also relaxed the states that are stable or nearly so in a larger supercell, of 192 atoms whose images lie 14.3 Å apart, and corrected them likewise. That changed their energies by +0.03 eV at +3, +0.04 eV at +2, +0.04 eV at +1, +0.01 eV at 0, +0.01 eV at −1, +0.04 eV at −2 and +0.04 eV at −3. HSE06 wasn't run in that cell, and its energies at those charges are given the same changes.", "Its levels in HSE06 aren't settled, since not every run finished soundly.", "Counting from the valence-band top, the study from r²SCAN's energies, in the same gap, has (+3/+2) at 0.06 eV; (+2/+1) at 0.74 eV; (+1/0) at 1.04 eV; (0/−1) at 1.39 eV; (−1/−2) at 2.27 eV; (−2/−3) at 5.08 eV.", "These further numbers aren't settled. By HSE06's own states, at +2, 0, −1, −2 and −3, (+2/−1) lies 0.89 eV above the valence-band top, (−1/−2) lies 1.84 eV above the valence-band top and (−2/−3) lies 0.52 eV below the conduction-band bottom.", "This defect has settled charges or levels only in r²SCAN, so no other functional confirms them.", "Across a series of dopants on Hf's site in this crystal, r²SCAN, HSE06 and DD-RSH-CAM mostly agree on the trend of the levels that all three give as values. Among 10 dopants, 29 pairs of those levels have the same charges and lie at least 5% of the gap apart in some functional, and all three put 26 of these pairs in the same order. That leaves out any level that one of them doesn't settle, on which they may agree less. On whether a dopant can turn positive, negative, both or neither anywhere in the gap, they agree for 10 of the 10 whose stable charges all three give.", "The remaining notes are on the crystal's structure and ground state.", "The crystal lies 20 meV per atom above another structure of this formula, a measured one (COD 1528988) in space group P2_1/c."]}, "run_times": {"this_property": ["Our DFT code, r²SCAN single point (12 atoms, 96 k-points): 13 s on 4 vCPUs (AMD EPYC).", "Our DFT code, HSE06 single point with band energies (12 atoms, 36 k-points, bands at 10 k-points): 60 s on 16 vCPUs (AMD EPYC).", "Our DFT code, r²SCAN single point with band energies (12 atoms, 128 k-points, bands at 4 k-points): 17 s on 4 vCPUs (AMD EPYC).", "Our DFT code, r²SCAN DFPT Γ-point phonons, permittivity and Born charges with their ground state (12 atoms, 96 k-points, further k-points of its own for the field's response): 32 s on 16 vCPUs (AMD EPYC).", "pydefect, finite-size charge corrections, 100 runs: 2 to 3 s each on 4 vCPUs, summing to 4.3 min.", "Its runs, timed or not, include those on the perfect crystal, and the semilocal search for the defect's structures."]}}